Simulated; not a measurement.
{"formula": "GdScH2Cl4", "space_group": "P-6m2", "property": "effective masses", "method": {"name": "r²SCAN+rVV10 without spin–orbit coupling or phonons, as the bare bands' conductivity masses, averaged over each edge's carriers at 300 K", "program": "The DFT code and BoltzTraP2 26.3.1"}, "notes": ["A carrier's mass is the harmonic mean over directions.", "The distance to the next band is the least at one k-point, among the states within 0.1 eV of the edge.", "Spin–orbit coupling on its heavy atoms can change the masses markedly.", "The moments are held in their order, which a real crystal may have lost at 300 K. Another order, even of nearly the same energy, can halve or double a heavy mass.", "Values are capped at 50 mₑ. A heavier mass is only rough, and the interpolation's noise can make it far too light.", "The remaining notes are on the crystal's structure and ground state.", "The gap of a halide in r²SCAN+rVV10 is typically 25 to 35% too narrow, by our tests.", "r²SCAN+rVV10 can choose the wrong magnetic order, or give one to a crystal that really has none."], "caution": "Some of these results are doubtful; see the notes after them.", "structure": {"cell": {"a": 3.631, "c": 12.915}, "sites": [["Gd", "1a", 0, 0, 0], ["Sc", "1b", 0, 0, 0.5], ["H", "1c", "1/3", "2/3", 0], ["H", "1f", "2/3", "1/3", 0.5], ["Cl", "2h", "1/3", "2/3", 0.372], ["Cl", "2i", "2/3", "1/3", 0.1402]], "relaxed_in": "r²SCAN+rVV10", "starting_structure": "a calculated one from the Open Quantum Materials Database"}, "values": {"electron_mass_mₑ": 4.0, "electron_masses_by_direction_mₑ": {"in the ab plane": 2.7, "along c": "over 50"}, "electron_density_of_states_mass_mₑ": 7.0, "effective_density_of_conduction_states_at_300_K_per_cm3": 4.6e+20, "distance_to_the_next_conduction_band_of_its_spin_eV": 0.0, "hole_mass_mₑ": 3.8, "hole_masses_by_direction_mₑ": {"in the ab plane": 2.9, "along c": 10}, "hole_density_of_states_mass_mₑ": 4.9, "effective_density_of_valence_states_at_300_K_per_cm3": 2.7e+20, "distance_to_the_next_valence_band_of_its_spin_eV": 0.54}, "ground_state": {"method": "r²SCAN+rVV10", "program": "dft", "energy_above_hull_meV_per_atom": 33, "magnetic_order": "antiferromagnetic"}, "notes_on_the_results": {"notes": ["Electrons: 2.70 mₑ in the ab plane and 700 along c, with a harmonic mean of 4.04. Their density-of-states mass, with all bands and valleys, is 6.96 mₑ. Two bands of one spin meet at the edge, to within 5 meV.", "The magnetic cell is twice as large as the crystal's primitive cell. That folds the bands, so the next band can be the same one, brought from another wavevector."], "on_the_method": {"known_error": "We have no test on magnets or on bands as narrow as its electrons' and holes', whose masses depend strongly on the functional, and whose real carriers often hop as small polarons."}}, "run_times": {"this_property": ["r²SCAN+rVV10 single point with band energies, 6 runs (16 atoms, 150 k-points, spin-polarised): from 16 s (bands at 1 k-point) to 99 s (bands at 320 k-points) on 16 vCPUs, summing to 6.2 min.", "BoltzTraP2, band interpolation and Boltzmann transport (16 atoms, 28 bands, 426 irreducible k-points): 7 s on 4 vCPUs (AMD EPYC).", "Together these used 1.7 vCPU-hours."]}}